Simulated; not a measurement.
{"formula": "Ac2CuCoO6", "space_group": "C2/m", "property": "magnetic ordering temperature, exchange couplings and magnons", "method": {"name": "r²SCAN linear response, with a classical Monte Carlo", "program": "The DFT code and UppASD 6.0.2", "known_error": "On insulators it came within a fifth of the measured ordering temperature for 10 of 16 in our first test, but within a quarter for only 3 of 11 in a second, where it gave 0.5 to 5 times the measured one."}, "notes": ["The spins are turned slightly, with all the electrons free to relax, and the energy is mapped on E = −Σ J e·e over pairs of unit vectors, so a positive J favours parallel spins.", "The response is on a k-mesh of 216 points, with 112 empty bands and a smearing of 0.05 eV.", "The response leaves out the U with which the crystal was relaxed.", "The Curie–Weiss temperature is much rougher than an ordering temperature, and can have the wrong sign where couplings compete.", "The values leave out spin–orbit coupling.", "The remaining notes are on the crystal's structure and ground state.", "In our tests on ten oxides and oxychlorides of divalent Cu, the gap in r²SCAN with a U missed measured ones by 0.4 eV on average, and was from 1.0 too narrow to 0.4 too wide.", "r²SCAN+U can choose the wrong magnetic order, or give one to a crystal that really has none.", "Where Cu is beyond divalent, the gap and the moments can be false: r²SCAN with a U gave both to LaCuO₃, whose films are paramagnetic metals (Wang et al., arXiv:2504.07369, 2025)."], "caution": "The crystal's structure or ground state is in some doubt; see the notes after the results.", "structure": {"cell": {"a": 9.546, "b": 5.614, "c": 5.621, "beta": 125.97}, "sites": [["Cu", "2a", 0, 0, 0], ["Co", "2d", 0, 0.5, 0.5], ["Ac", "4i", 0.25, 0, 0.7503], ["O", "4i", 0.2565, 0, 0.2797], ["O", "8j", 0.0118, 0.2493, 0.7625]], "relaxed_in": "r²SCAN+U (U = 3 eV on Cu and 2.3 eV on Co)", "starting_structure": "a calculated one from the Alexandria database"}, "values": {"curie_temperature_K": null}, "ground_state": {"method": "r²SCAN+U", "program": "dft", "energy_above_hull_meV_per_atom": 0, "magnetic_order": "ferrimagnetic"}, "notes_on_the_results": {"notes": ["Since this calculation closes the gap, none of the figures below is given as a value.", "In this calculation it is a metal, although the ground state has a gap, so what follows are a metal's couplings and may be far from the insulator's. Its spins are Cu 1.22 and Co 3.21 μB, with what they induce around them.", "The chief couplings in meV, each with the first atom's number of such neighbours and how their spins lie: Cu–Co −26.3 (2 at 3.86 Å, opposed), −38.1 (4 at 3.97 Å, opposed); Cu–Cu +3.1 (8 at 5.54 Å, parallel), +6.9 (2 at 7.73 Å, parallel), +4.1 (4 at 7.94 Å, parallel).", "All of one atom's couplings add up to: Cu +264, Co +216 meV. In such a sum each counts as positive where it favours this order. The model fades them out between 7 and 14 Å, and each sum is of the faded ones, though the chief couplings are given whole. In the model, parallel spins lie 212 meV per spin above this order, with the structure held.", "In the model this order is stable against every small turn, so no spiral, canting or other order lies lower.", "In a classical Monte Carlo (UppASD) it orders at 729 K, against 934 K in mean field. The Curie–Weiss temperature is −504 K. In a ferrimagnet the Curie–Weiss temperature describes only the susceptibility far above the transition, and says little about the transition itself.", "Magnons, by UppASD's linear spin-wave theory without anisotropy: their band is 483 meV wide, and the stiffness D of ħω = Dq² is 1710 meV Å². That is an exchange stiffness A of 11 pJ/m. The higher magnons would be broadened by the electrons' spin flips.", "The remaining notes are on the crystal's structure and ground state.", "In its magnetic order, a distortion strains the crystal by up to 0.2% and shifts atoms by up to 0.09 Å, which is averaged out in the structure that is given."]}, "run_times": {"this_property": ["r²SCAN single point (10 atoms, 5×5×5 k-mesh, spin-polarised, light settings): 84 s on 4 vCPUs (Intel Xeon).", "r²SCAN single point with exchange couplings (10 atoms, 6×6×6 k-mesh, spin-polarised): 6.4 min on 16 vCPUs (Intel Xeon).", "UppASD, classical Heisenberg Monte Carlo temperature scan with the model's ground state and spin waves (2 spins and 178 couplings per cell, supercells of some thousands of spins): 24 s on 16 vCPUs (AMD EPYC).", "Together these used 1.9 vCPU-hours."]}}